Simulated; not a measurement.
{"formula": "Ni2ScTaO6", "space_group": "R3", "property": "effective masses", "method": {"name": "r²SCAN+U without spin–orbit coupling or phonons, as the bare bands' conductivity masses, averaged over each edge's carriers at 300 K", "program": "The DFT code and BoltzTraP2 26.3.1"}, "notes": ["A carrier's mass is the harmonic mean over directions.", "The distance to the next band is the least at one k-point, among the states within 0.1 eV of the edge.", "A density-of-states mass is that of one band with both spins which would hold as many carriers.", "Spin–orbit coupling on its heavy atoms can change the masses markedly.", "The moments are held in their order, which a real crystal may have lost at 300 K. Another order, even of nearly the same energy, can halve or double a heavy mass.", "These masses can depend strongly on the U, and with the same U two codes differed by a quarter in one of our tests. Real carriers in such a crystal may hop as small polarons, which are left out.", "Coordinates of k are in the reciprocal axes of the conventional cell.", "The remaining notes are on the crystal's structure and ground state.", "In our tests on oxides of divalent Mn or Ni, the gap in r²SCAN with a U was mostly too narrow, by up to 1.8 eV.", "r²SCAN+U can choose the wrong magnetic order, or give one to a crystal that really has none."], "caution": "Some of these results are doubtful; see the notes after them.", "structure": {"cell": {"a": 5.157, "c": 14.142}, "sites": [["Ni", "3a", 0, 0, 0], ["Ni", "3a", 0, 0, 0.4987], ["Sc", "3a", 0, 0, 0.7046], ["Ta", "3a", 0, 0, 0.2012], ["O", "9b", 0.0266, 0.3435, 0.2649], ["O", "9b", 0.0371, 0.6679, 0.769]], "relaxed_in": "r²SCAN+U (U = 2.4 eV on Ni)", "starting_structure": "a calculated one from the Alexandria database"}, "values": {"electron_mass_mₑ": 4.9, "electron_masses_by_direction_mₑ": {"in the ab plane": 5.8, "along c": 3.8}, "electron_density_of_states_mass_mₑ": 9.1, "effective_density_of_conduction_states_at_300_K_per_cm3": 6.9e+20, "conduction_bottom_at": "near k = (0.54, −0.36, 1.16)", "distance_to_the_next_conduction_band_of_its_spin_eV": 0.04, "distance_to_the_conduction_bottom_of_the_other_spin_eV": 0.3, "hole_mass_mₑ": 3.7, "hole_masses_by_direction_mₑ": {"in the ab plane": 4.4, "along c": 2.9}, "hole_density_of_states_mass_mₑ": 10, "effective_density_of_valence_states_at_300_K_per_cm3": 7.9e+20, "valence_top_at": "near k = (0.49, −0.19, 0.43)", "distance_to_the_next_valence_band_of_its_spin_eV": 0.0, "distance_to_the_valence_top_of_the_other_spin_eV": 0.1}, "ground_state": {"method": "r²SCAN+U", "program": "dft", "energy_above_hull_meV_per_atom": 39, "magnetic_order": "ferrimagnetic"}, "notes_on_the_results": {"notes": ["The remaining notes are on the crystal's structure and ground state.", "Its opposed Ni moments are equal, as in an antiferromagnet, and it counts as ferrimagnetic only because no symmetry relates their sites."], "on_the_method": {"known_error": "We have no test on magnets or on bands as narrow as its electrons' and holes', whose masses depend strongly on the functional and the U, and whose real carriers often hop as small polarons."}}, "run_times": {"this_property": ["r²SCAN+U single point with band energies, 5 runs (10 atoms, 7×7×7 k-mesh, spin-polarised): from 11 s (bands at 78 k-points) to 32 s (bands at 296 k-points) on 16 vCPUs (AMD EPYC), summing to 2.0 min.", "r²SCAN+U single point with band energies (10 atoms, 7×7×7 k-mesh, bands at 2 k-points, spin-polarised): 23 s on 4 vCPUs (AMD EPYC).", "BoltzTraP2, band interpolation and Boltzmann transport (10 atoms, 8 bands, 599 irreducible k-points): 14 s on 4 vCPUs (AMD EPYC).", "Together these used 35 vCPU-minutes."]}}